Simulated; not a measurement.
{"formula": "YNbIr2Sb2", "space_group": "Pmn2_1", "property": "electronic permittivity and Born charges", "method": {"name": "HSE06 perturbation theory, with the ions held, on the structure from r²SCAN", "program": "dft", "known_error": "In our tests of HSE06 on 19 crystals without moments, the electronic permittivity was typically 2% from the measured one, and at worst 35% too low."}, "notes": ["The indices and the reflectance, at normal incidence, hold well below the gap and above the vibrations, and the polarisability is by Clausius and Mossotti's relation. A single permittivity is a mean over directions, and the single index and the reflectance follow from the mean electronic permittivity. The principal indices are listed lowest first, and the birefringence is their spread.", "Tensors have x along a and y in the plane of a and b, and a Born tensor is that of the atom at its site's listed position, with a row for each direction of the field. An element's sites are numbered in the structure's order.", "The structure's stability wasn't tested in HSE06.", "The values leave out spin–orbit coupling."], "caution": "Some of these results are doubtful; see the notes after them.", "structure": {"cell": {"a": 4.496, "b": 9.027, "c": 6.358}, "sites": [["Y", "2a", 0, 0.1243, 0], ["Nb", "2a", 0, 0.6198, 0.0139], ["Ir", "2a", 0, 0.3901, 0.2745], ["Ir", "2a", 0, 0.8498, 0.2322], ["Sb", "2a", 0, 0.1281, 0.4955], ["Sb", "2a", 0, 0.6262, 0.5212]], "relaxed_in": "r²SCAN", "starting_structure": "a calculated one from the Open Quantum Materials Database"}, "values": {"electronic_permittivity": 15.0, "refractive_index": 3.87, "principal_refractive_indices": [3.844, 3.876, 3.886], "birefringence": 0.042, "reflectance_below_the_gap": 0.347, "electronic_polarisability_Å3_per_formula_unit": 25.4, "electronic_permittivity_tensor": [[14.8, 0, 0], [0, 15.1, 0], [0, 0, 15.0]], "born_charges_e": [{"site": "Y", "mean": 2.49, "tensor": [[2.29, 0, 0], [0, 2.83, -0.4], [0, 0.03, 2.35]]}, {"site": "Nb", "mean": 3.46, "tensor": [[3.69, 0, 0], [0, 3.15, 0.06], [0, -0.07, 3.53]]}, {"site": "Ir1", "mean": -5.4, "tensor": [[-5.47, 0, 0], [0, -5.08, 0.78], [0, 0.3, -5.65]]}, {"site": "Ir2", "mean": -4.44, "tensor": [[-4.42, 0, 0], [0, -4.65, -0.51], [0, -0.4, -4.24]]}, {"site": "Sb1", "mean": 1.68, "tensor": [[2.08, 0, 0], [0, 1.49, -0.1], [0, -0.22, 1.48]]}, {"site": "Sb2", "mean": 2.21, "tensor": [[1.83, 0, 0], [0, 2.27, -0.12], [0, -0.09, 2.53]]}]}, "ground_state": {"method": "r²SCAN", "program": "dft", "energy_above_hull_meV_per_atom": 0, "magnetic_order": "none"}, "notes_on_the_results": {"notes": ["Where the gap without exact exchange is narrow or closed, as it is here, HSE06's electronic permittivity can be far off.", "The remaining notes are on the crystal's structure and ground state.", "Without spin–orbit coupling, a narrow gap in r²SCAN of a compound of Sb, Te, Hg or Tl can be too wide as well as too narrow."]}, "run_times": {"this_property": ["HSE06 single point (12 atoms, 36 k-points): 29 s on 16 vCPUs (Intel Xeon).", "HSE06 DFPT permittivity and Born charges with their ground state (12 atoms, 36 k-points, further k-points of its own for the field's response): 3.5 min on 32 vCPUs (Intel Xeon).", "Together these used 2.0 vCPU-hours."]}}